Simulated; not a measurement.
{"formula": "SrRuO3", "space_group": "Cmmm", "property": "altermagnetism and spin splitting", "method": {"name": "r²SCAN", "program": "dft", "known_error": "Its classing of a given order agreed with a second analysis for all 137 antiferromagnets in our tests, so it is as sure as the calculated order and structure."}, "notes": ["These values belong to the calculated collinear order, which may well not be the real one, and another order would have others.", "The remaining notes are on the crystal's structure and ground state.", "Without a U, r²SCAN can turn an insulating oxide or halide with moments into a metal.", "r²SCAN can give a metal moments that are too large, or that the real one lacks, and can choose the wrong order."], "caution": "The crystal's structure or ground state is in some doubt; see the notes after the results.", "values": {"is_altermagnet": false, "largest_spin_moment_within_a_sphere_μB": 0.57}, "measured": ["Measured on SrRuO3 (Pnma): ordered moment 1.4 μB (for Ru, neutron powder diffraction).", "Measured on SrRuO3 (Pnma): ordered moment 1.4 μB (for Ru, at a low temperature, by neutron diffraction, on a powder)."], "structure": {"cell": {"a": 5.561, "b": 11.157, "c": 3.88}, "sites": [["Sr", "4i", 0, 0.1479, 0], ["Ru", "4j", 0, 0.3881, 0.5], ["O", "4f", 0.25, 0.25, 0.5], ["O", "4h", 0.2266, 0, 0.5], ["O", "4i", 0, 0.3728, 0]], "relaxed_in": "r²SCAN", "starting_structure": "a calculated one from the Alexandria database"}, "ground_state": {"method": "r²SCAN", "program": "dft", "energy_above_hull_meV_per_atom": 96, "magnetic_order": "antiferromagnetic"}, "notes_on_the_results": {"notes": ["In the calculated order, spins are opposed in all of the Ru–Ru pairs at 2.50 Å. The real crystal's pattern can be another.", "It isn't an altermagnet, since a translation takes one spin's atoms to the other's, which makes the two spins' bands the same at every k-point. None of the orders that were searched is one.", "The remaining notes are on the crystal's structure and ground state.", "The crystal lies 96 meV per atom above another structure of this formula, one from the Materials Project in space group Pnma.", "The ground state leaves out spin–orbit coupling, which is strong on Ru, and can change or remove the moments, and with them the order and any gap."]}}